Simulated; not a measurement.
{"formula": "ZrVO4", "space_group": "C2/m", "property": "dielectric response", "method": {"name": "r²SCAN+U (U = 1 eV on V) finite displacements for the vibrations and the Born charges, by forces and Berry phases, and HSE06 perturbation theory for the electronic permittivity, at 0 K, in its magnetic order", "program": "dft", "known_error": "In our tests of this method on magnetic insulators in which HSE06 gave a value, most of them with a U, the electronic permittivity was typically 5% from the measured one (12 crystals, whose mean errors reached 10%), and the static one typically 7% (15, many measured at room temperature, whose mean errors reached 21%)."}, "notes": ["Perturbation theory here doesn't take r²SCAN with spin, so the electronic permittivity is HSE06's, on the same structure.", "The indices and the reflectance, at normal incidence, hold well below the gap and above the vibrations, and the polarisability is by Clausius and Mossotti's relation. A single permittivity is a mean over directions, and the single index and the reflectance follow from the mean electronic permittivity. The principal indices are listed lowest first, and the birefringence is their spread.", "Tensors have x along a and y in the plane of a and b, and a Born tensor is that of the atom at its site's listed position, with a row for each direction of the field. An element's sites are numbered in the structure's order.", "The listed frequencies are harmonic, at Γ and transverse, with each degenerate set given once. Stability away from Γ wasn't calculated.", "The remaining notes are on the crystal's structure and ground state.", "r²SCAN+U can choose the wrong magnetic order, or give one to a crystal that really has none.", "A U can give moments to a compound with one d electron that really has none, as it does the metal SrVO₃, and VO₂, whose ions really pair."], "caution": "The crystal's structure or ground state is in some doubt; see the notes after the results.", "values": {"static_permittivity": 15.7, "electronic_permittivity": 4.3, "ionic_permittivity": 11.4, "refractive_index": 2.07, "principal_refractive_indices": [2.026, 2.07, 2.123], "birefringence": 0.096, "reflectance_below_the_gap": 0.122, "electronic_polarisability_Å3_per_formula_unit": 9.86, "static_permittivity_tensor": [[13.2, 0, -1.4], [0, 16.2, 0], [-1.4, 0, 17.6]], "electronic_permittivity_tensor": [[4.11, 0, 0.01], [0, 4.28, 0], [0.01, 0, 4.51]], "born_charges_e": [{"site": "Zr", "mean": 5.5, "tensor": [[5.15, 0, 0.6], [0, 5.42, 0], [-0.03, 0, 5.93]]}, {"site": "V", "mean": 4.74, "tensor": [[4.41, 0, -0.46], [0, 4.45, 0], [-0.09, 0, 5.35]]}, {"site": "O1", "mean": -2.62, "tensor": [[-4.34, 0, -0.3], [0, -0.84, 0], [0, 0, -2.7]]}, {"site": "O2", "mean": -2.46, "tensor": [[-0.98, 0, -0.09], [0, -0.95, 0], [-0.19, 0, -5.44]]}, {"site": "O3", "mean": -2.53, "tensor": [[-1.75, 0, 0.18], [0, -3.9, 0], [0.15, 0, -1.94]]}, {"site": "O4", "mean": -2.62, "tensor": [[-2.5, 0, 0.07], [0, -4.17, 0], [0.15, 0, -1.2]]}], "infrared_active_frequencies_cm-1": [177, 196, 208, 253, 276, 287, 319, 389, 401, 442, 487, 515, 618, 667, 864], "permittivity_that_each_adds": [0.36, 0.85, 0.4, 0.86, 0.47, 2.22, 0.15, 0.13, 2.36, 1.45, 0.67, 0.47, 0.39, 0.21, 0.4], "other_optical_frequencies_cm-1": [107, 117, 142, 157, 197, 197, 255, 273, 332, 371, 405, 442, 497, 510, 525, 634, 680, 887], "highest_polar_longitudinal_frequency_cm-1": 1025}, "structure": {"cell": {"a": 12.787, "b": 3.865, "c": 6.688, "beta": 107.46}, "sites": [["Zr", "4i", 0.1047, 0, 0.2123], ["V", "4i", 0.1951, 0, 0.7961], ["O", "4i", 0.0608, 0, 0.8799], ["O", "4i", 0.1284, 0, 0.5388], ["O", "4i", 0.2654, 0, 0.1387], ["O", "4i", 0.3448, 0, 0.7664]], "relaxed_in": "r²SCAN+U (U = 1 eV on V)", "starting_structure": "a calculated one from the Alexandria database"}, "ground_state": {"method": "r²SCAN+U", "program": "dft", "energy_above_hull_meV_per_atom": 56, "magnetic_order": "antiferromagnetic", "kind_of_order_is_decided_in_this_method": false}, "notes_on_the_results": {"notes": ["Of the 11.4 that the ions add to the mean permittivity, 2.36 comes from the vibration at 401 cm⁻¹ (kinetic energy 88% O), 2.22 from that at 287 cm⁻¹ (63% O, 26% Zr and 10% V) and 1.45 from that at 442 cm⁻¹ (71% O and 27% V). The lowest vibration that adds 0.1 or more is at 177 cm⁻¹ (49% O, 32% Zr and 19% V), and adds 0.36. The polar vibrations' mean frequency, weighted by what each adds and taken over inverse squares, is 308 cm⁻¹.", "The lowest optical vibration's kinetic energy is 70% Zr, 15% V and 15% O, and the highest one's 84% O and 16% V.", "The structure's symmetry forbids piezoelectricity.", "For comparison, the crystal was relaxed again and calculated wholly in PBEsol, with a U of 2.4 eV on V. Its volume there is 0.8% smaller. Its gap on the k-mesh is then 1.46 eV. That gives a mean electronic permittivity of 5.24 and a static one of 16.8, with the lowest vibration at 104 cm⁻¹. That relaxation, and any run in PBEsol with phonons or Berry phases, count in this record's times, but not in its values.", "The remaining notes are on the crystal's structure and ground state.", "Another structure of this formula, one from Alexandria in space group P2/c, lies 51 meV per atom below the crystal.", "The magnetic order is undecided, since the lowest states are too close to rank with confidence.", "The gap depends on the order: in r²SCAN+U and on the same k-points, another state, with a net moment of 1.0 μB per formula unit, has a gap that is 0.08 eV narrower."]}, "run_times": {"this_property": ["r²SCAN+U finite-difference Γ-point phonons with their ground state (24 atoms, 60 k-points, spin-polarised): 26 min on 16 vCPUs (AMD EPYC).", "r²SCAN+U single point with Berry-phase polarisation, 25 runs (24 atoms, 120 k-points, spin-polarised): 86 s to 6.8 min each on 16 vCPUs, summing to 88 min.", "HSE06 single point (24 atoms, 18 k-points, spin-polarised): 3.5 min on 16 vCPUs (AMD EPYC).", "HSE06 DFPT permittivity and Born charges with their ground state (24 atoms, 18 k-points, spin-polarised): 20 min on 32 vCPUs (AMD EPYC).", "PBEsol+U single point, 4 runs (24 atoms, spin-polarised): from 11 s to 16 s (both of those: 18 k-points, light settings) on 4 vCPUs (AMD EPYC), summing to 54 s.", "PBEsol+U single point (24 atoms, 120 k-points, spin-polarised): 16 s on 16 vCPUs (AMD EPYC).", "PBEsol+U search for the lowest filling of the orbitals, 2 runs (24 atoms, 8 k-points, spin-polarised, light settings): 10 to 19 s each on 4 vCPUs (AMD EPYC).", "PBEsol+U relaxation (24 atoms, 36 k-points, spin-polarised, 7 steps): 14 s on 16 vCPUs (AMD EPYC).", "PBEsol+U single point with band energies, 3 runs (24 atoms, 120 k-points, spin-polarised): from 16 s (bands at 15 k-points) to 31 s (bands at 94 k-points) on 16 vCPUs, summing to 67 s.", "PBEsol+U DFPT Γ-point phonons, permittivity and Born charges with their ground state (24 atoms, 60 k-points, 240-point k-mesh for the field's response in a reduced basis, spin-polarised): 39 min on 16 vCPUs (AMD EPYC).", "Together these used 53 vCPU-hours."]}}